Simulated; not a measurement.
{"formula": "BaVO3", "space_group": "Pm-3m", "property": "electric field gradients and quadrupole couplings", "method": {"name": "r²SCAN+U (U = 1 eV on V)", "program": "dft", "known_error": "In our tests on 74 crystals, none a known magnet or with a U, 83 quadrupole couplings lay typically 10% from the measured ones, but small ones can be far off, and in four salts with nearly degenerate d orbitals Fe's Mössbauer splittings were mostly 1.6 to 3 times too large."}, "notes": ["The gradients are for atoms at rest. Vzz is the tensor's principal value of largest size. A coupling is the size of eQVzz/h, for the isotope's tabulated quadrupole moment Q (Stone, IAEA, INDC(NDS)-0833, 2021).", "The gradients are those of the magnetic state, whose order, uneven filling of the orbitals or slight distortion can give a site a gradient or an asymmetry that the structure's symmetry forbids. Where it makes a site's atoms differ, the largest is given. An NQR line leaves out the hyperfine field of that order, which would split it.", "The remaining notes are on the crystal's structure and ground state.", "A real form can lie above another if it is made at high pressure or temperature. DFT can also misrank two forms, as r²SCAN puts rutile above anatase, and hcp Co above bcc.", "r²SCAN+U can choose the wrong magnetic order, or give one to a crystal that really has none.", "A U can give moments to a compound with one d electron that really has none, as it does the metal SrVO₃, and VO₂, whose ions really pair."], "caution": "The crystal's structure or ground state is in some doubt; see the notes after the results.", "values": {"sites": {"Ba": {"Vzz_1e21_V_per_m2": 0.0}, "V": {"Vzz_1e21_V_per_m2": 0.0}, "O": {"Vzz_1e21_V_per_m2": 4.61, "asymmetry": 0.0, "Vzz_axis": "along ⟨100⟩ (towards a neighbouring V)", "isotope": "17O", "quadrupole_coupling_size_MHz": 2.86, "highest_NQR_line_MHz": 0.857}}}, "structure": {"cell": {"a": 3.939}, "sites": [["Ba", "1a", 0, 0, 0], ["V", "1b", 0.5, 0.5, 0.5], ["O", "3c", 0, 0.5, 0.5]], "relaxed_in": "r²SCAN+U (U = 1 eV on V)", "starting_structure": "a calculated one from the Materials Project"}, "ground_state": {"method": "r²SCAN+U", "program": "dft", "energy_above_hull_meV_per_atom": 94, "magnetic_order": "ferromagnetic"}, "notes_on_the_results": {"notes": ["By Löwdin's projections, O's p orbital along the axis of Vzz holds 1.58 electrons, and the two across it 1.67 each on average. These counts move charge from anions to cations, so they compare only between sites with like neighbours, and to about 0.03 electron. So small an imbalance says little about the gradient.", "The remaining notes are on the crystal's structure and ground state.", "Another structure of this formula, one from the Materials Project in space group C2, lies 29 meV per atom below the crystal.", "The lowest calculated mixture of competing phases rests on the fitted energy of V, with which that metal's compounds are usually off by 0.1 eV for each of its atoms, and seldom by over 0.3. Alloys and other metal-rich compounds of V are left out in r²SCAN+U, and one of them might lower the mixture.", "The V ions lie on a symmetry axis and, by a rough count from the net moment, may have their d level partly filled, and no run started from a Jahn–Teller distortion that alternates from ion to ion. So r²SCAN+U could have missed a gap that needs such a distortion, or an order of the orbitals or charges.", "The electrons with a U may settle in several states, and this is the lowest that a search found in this cell.", "The crystal comes out as a metal with its U, which suits insulators: a U favours moments, and an order of charges or orbitals that would open a gap can be missed."]}, "run_times": {"this_property": ["r²SCAN+U single point with electric field gradients, 2 runs (5 atoms, spin-polarised): 22 s (3,456 k-points) and 46 s (6,912 k-points) on 4 vCPUs (Intel Xeon).", "r²SCAN+U single point (5 atoms, 1,458 k-points, spin-polarised): 24 s on 4 vCPUs (Intel Xeon).", "Together these used 6.1 vCPU-minutes."]}}